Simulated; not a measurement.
{"formula": "Sr2YAg5S6", "space_group": "C2/m", "property": "band gap under pressure", "method": {"name": "r²SCAN, from cells of slightly less and more volume with the shape and atoms relaxed, at 0 K", "program": "dft", "known_error": "In our tests of r²SCAN on nine mostly stiff crystals without moments, the gap's dE/d ln V was on average 1.0 eV from the measured one and its dE/dP 7 meV per GPa, though a soft crystal's error per GPa can be many times that."}, "notes": ["The remaining notes are on the crystal's structure and ground state.", "r²SCAN puts Cu's and Ag's filled d levels too high, so such a compound's gap is typically 0.6 to 1.1 eV too narrow, and can close."], "caution": "Some of these results are doubtful; see the notes after them.", "structure": {"cell": {"a": 13.724, "b": 4.048, "c": 11.226, "beta": 96.6}, "sites": [["Ag", "2a", 0, 0, 0], ["Ag", "4i", 0.0122, 0, 0.2509], ["Ag", "4i", 0.3479, 0, 0.0415], ["Sr", "4i", 0.2568, 0, 0.6953], ["Y", "2d", 0, 0.5, 0.5], ["S", "4i", 0.1289, 0, 0.4504], ["S", "4i", 0.1579, 0, 0.1135], ["S", "4i", 0.3998, 0, 0.271]], "relaxed_in": "r²SCAN", "starting_structure": "a calculated one, made by putting other elements into a structure from the Materials Project or the Crystallography Open Database and relaxing it with the learned potential PET-OMat"}, "values": {"gap_slope_with_pressure_meV_per_GPa": -40.3, "gap_slope_with_log_volume_eV": 2.48, "least_direct_gap_slope_with_log_volume_eV": null, "hydrostatic_bulk_modulus_GPa": 61.5}, "ground_state": {"method": "r²SCAN", "program": "dft", "energy_above_hull_meV_per_atom": 0, "band_gap_eV": 1.68, "magnetic_order": "none"}, "notes_on_the_results": {"notes": ["With 2% less and more volume (steps of 0.02 in ln V), and the shape and atoms relaxed, the pressure changes by +1.29 and −1.17 GPa, which is a bulk modulus of 61.5 GPa. Each 1% of volume changes a by 0.37%, b by 0.35% and c by 0.30%, and the angles too.", "The r²SCAN gap changes by −49 meV when squeezed and by +50 meV when stretched, so dE/d ln V is 2.48 eV and dE/dP is −40.3 meV per GPa.", "The least direct gap changes by −54 meV when squeezed and by +12 meV when stretched. Those make no single slope. The squeezed side alone gives a dE/d ln V of 2.72 eV and the stretched side 0.59, and neither counts as a result."]}, "run_times": {"this_property": ["r²SCAN relaxation in a fixed cell, 9 runs (14 atoms, 144 k-points): from 12 s (2 steps) to 25 s (4 steps) on 16 vCPUs (AMD EPYC), summing to 3.0 min.", "r²SCAN single point with band energies, 3 runs (14 atoms, 36 k-points): from 18 s (bands at 39 k-points) to 19 s (bands at 38 k-points) on 4 vCPUs (AMD EPYC), summing to 56 s.", "Together these used 53 vCPU-minutes."]}}